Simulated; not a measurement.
{"formula": "Fe4(OH)12·H2O", "space_group": "P1", "property": "magnetic ground state among collinear orders", "method": {"name": "r²SCAN+U (U = 2.5 eV on Fe)", "program": "dft", "known_error": "On oxides and halides with a U in our tests, it told rightly whether a magnet has a net moment or is an antiferromagnet in 158 of 184, missed measured ordered moments by 0.3 μB on average, and gave an order to 10 of 11 that really have none. Its competing phases and elements may have used any of our builds. Put on one zero, their energies agreed within 0.13 meV per atom in nine of ten, but about one magnetic run in fifty ended in another state."}, "notes": ["The moments are spins alone, and a site's is that within a sphere whose radius is about 0.4 of its atom's shortest bond.", "A label such as Fe1 counts that element's sites, in the structure's order.", "In our tests on oxides, the gap in r²SCAN with a U missed measured ones by 0.5 eV on average, and was about as often too wide as too narrow."], "caution": "Some of these results are doubtful; see the notes after them.", "structure": {"cell": {"a": 6.641, "b": 6.641, "c": 6.652, "alpha": 108.9, "beta": 110.03, "gamma": 109.38}, "sites": [["Fe", "1a", 0, 0, 0], ["Fe", "1a", 0.0019, 0.5086, 0.5059], ["Fe", "1a", 0.4943, 0, 0.498], ["Fe", "1a", 0.4979, 0.5049, 0.0006], ["O", "1a", 0.1779, 0.4981, 0.8188], ["O", "1a", 0.1799, 0.8626, 0.1805], ["O", "1a", 0.3268, 0.2946, 0.1157], ["O", "1a", 0.3279, 0.7288, 0.5589], ["O", "1a", 0.3631, 0.1869, 0.6809], ["O", "1a", 0.4946, 0.9894, 0.0087], ["O", "1a", 0.6289, 0.814, 0.3261], ["O", "1a", 0.6814, 0.6862, 0.8743], ["O", "1a", 0.6833, 0.3215, 0.5063], ["O", "1a", 0.8142, 0.1343, 0.8251], ["O", "1a", 0.8188, 0.5009, 0.1852], ["O", "1a", 0.9937, 0.8202, 0.6866], ["O", "1a", 0.9976, 0.1893, 0.3136], ["H", "1a", 0.0498, 0.364, 0.8126], ["H", "1a", 0.1288, 0.1929, 0.4452], ["H", "1a", 0.1965, 0.7504, 0.0558], ["H", "1a", 0.2369, 0.0591, 0.6826], ["H", "1a", 0.3995, 0.8427, 0.7404], ["H", "1a", 0.4446, 0.1131, 0.05], ["H", "1a", 0.4426, 0.3477, 0.2854], ["H", "1a", 0.5538, 0.6755, 0.7343], ["H", "1a", 0.6712, 0.0708, 0.1127], ["H", "1a", 0.7008, 0.4476, 0.6492], ["H", "1a", 0.7567, 0.9408, 0.3261], ["H", "1a", 0.8114, 0.2611, 0.9502], ["H", "1a", 0.8529, 0.8077, 0.5567], ["H", "1a", 0.948, 0.6322, 0.1888]], "relaxed_in": "r²SCAN+U (U = 2.5 eV on Fe)", "starting_structure": "a calculated one from the Alexandria database"}, "values": {"magnetic_order": "antiferromagnetic", "kind_of_order_is_decided_in_this_method": true, "net_moment_μB_per_formula_unit": 0.0, "site_moments_μB": {"Fe1": [4.03, -4.03], "Fe2": [4.0, -4.0], "Fe3": [4.03, -4.03], "Fe4": [4.02, -4.02]}, "list_of_orders": [{"order": "the ground state's order (spins opposed in all of the Fe1–Fe3 pairs at 3.78 Å, all of the Fe2–Fe4 pairs at 3.79 Å, all of the Fe2–Fe3 pairs at 3.82 Å, all of the Fe2–Fe4 pairs at 3.84 Å and all of the Fe1–Fe4 pairs at 3.84 Å)", "energy_meV_per_magnetic_atom": -145}, {"order": "spins opposed in all of the Fe1–Fe3 pairs at 3.78 Å, none of the Fe2–Fe4 pairs at 3.79 Å, all of the Fe2–Fe3 pairs at 3.82 Å, all of the Fe2–Fe4 pairs at 3.84 Å and all of the Fe1–Fe4 pairs at 3.84 Å", "energy_meV_per_magnetic_atom": -105}, {"order": "spins opposed in none of the Fe1–Fe3 pairs at 3.78 Å, all of the Fe2–Fe4 pairs at 3.79 Å, all of the Fe2–Fe3 pairs at 3.82 Å, none of the Fe2–Fe4 pairs at 3.84 Å and all of the Fe1–Fe4 pairs at 3.84 Å", "energy_meV_per_magnetic_atom": -104}, {"order": "parallel spins", "energy_meV_per_magnetic_atom": 0}]}, "ground_state": {"method": "r²SCAN+U", "program": "dft", "energy_above_hull_meV_per_atom": 42}, "notes_on_the_results": {"notes": ["By their coarse meshes of k-points, the list's energies can be several meV off.", "Spins are opposed in all of the Fe1–Fe3 pairs at 3.78 Å and in all of the Fe2–Fe4 pairs at 3.79 Å. The spins form alternating (111) layers, 2.2 Å apart. The pairs that O bridges at over 140° are Fe–O–Fe at 3.81 to 3.91 Å (141 to 143°), all opposed.", "This is the lowest state found from 35 collinear starts. The list's distances and energies, per Fe, are from rougher runs with fewer k-points, on the structure relaxed from parallel spins. With the two compared states relaxed and with the full k-points, this state lies 149 meV per Fe below parallel spins. The list leaves out further states, from −103 up."]}}